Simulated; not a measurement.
{"series": "XPS lines: Cl in place of O at the interface, for monoclinic ZrO₂ between electrodes, by the electrode", "what_changes": "the electrode. The atom with the hole differs too, as each member says", "about": "These values are gathered from the members' own records, and the series may have further members that aren't given here. A pair of members is compared in the methods that have both. The methods disagree on it if two put it in opposite orders, each by more than any stated margin, and it's otherwise too close to tell if one is within that margin. Signs are counted likewise. A percentage is null where the mean size is within the margin. Agreement between methods doesn't show that they're right.", "quantities": [{"quantity": "the added atom's Cl 2p₃/₂ binding energy from the Fermi level, in eV", "methods_and_checks": ["XPS binding energies by ΔSCF in VASP 6.6.1, with plane waves to 420 eV and PAW potentials, in the meta-GGA r²SCAN, the meta-GGA LAK and the GGA PBEsol, each self-consistent. A binding energy is the total energy with one core electron taken from one atom, less the ground state's, with the atoms held. The valence electrons relax about the hole. The hole is spherical and has no spin, and the other core electrons are frozen, so there are no multiplets, spin–orbit splittings, satellites or widths. The structures were relaxed beforehand in our DFT code's r²SCAN. The runs have the one k-point (¼, ¼, 0), 0.2 eV of Gaussian smearing and no spin. The electron goes to the Fermi level, so the cell stays neutral. The hole's periodic images are removed by this study's own model of a Gaussian charge between grounded plates, with the oxide's calculated optical permittivity. The metal's electrons screen the hole, partly on its own atom, whose gain is counted in the bands within about 1 eV of the Fermi level. Holes are made only in the metal and within about 5.5 Å of it, since in so small a cell a further one and its images can pull the oxide's conduction band down to the Fermi level. The defect has the lowest form that a search found near its site, from starts that were built by rule or proposed by learned potentials. It's named as it was built, and its bonds show what it became. Only a few of the added and near atoms have a hole. Most near ones were picked for a bond to an added atom or for the largest change of their potential in our DFT code, so they aren't typical. The Fermi level sets its charge. Its own images are removed by that model too, with the static permittivity and a charge that is fitted to the far atoms' levels. Each binding energy is calculated as a difference from the same line in a gas, and put on an absolute scale by the measured Cl 2p₃/₂ at 207.22 eV in HCl (as given in Jolly, Lawrence Berkeley Laboratory report LBL-2565, 1974, on an old scale that is probably about 0.2 eV low). A shift uses no measured value. Against measurements, this study's HSE06 values (r²SCAN's at metals) were off on average by 0.32 eV (28.4%) in 55 shifts of atoms at interfaces or defects (with the right sign in 50 of the 51 of 0.3 eV or more), 0.33 eV (12.1%) in 16 shifts between layers (with the right sign in 16 of the 16 of 0.3 eV or more) and 0.42 eV (42% of a typical shift of 1 eV) in 38 lines counted from another element's or from a metal's Fermi level. Our marks are 25% with nine right signs in ten for each of the first two groups, and 0.5 eV for the third. By those, the first misses. Without GeO₂'s values, whose miss led us to change Ge's PAW file, the first group was 0.29 eV (26.6%) off, and the first misses. 49 more measured values have no calculated one. A measured peak's assignment to a bonding is itself often inferred, and some were measured on another shell, as Ga's and Ge's 3d. As a test of the frozen core, HSE06's shifts between gas molecules were set against all-electron ΔSCF in PySCF: Cl 2p was, on average over 2 shifts, 0.04 eV (4%) too large. Each value is one atom's, in one small model, and atoms of one bonding differ by a few tenths of an eV in a glass. The core is frozen but for the hole."], "members": [{"member": "TiN(001) with 5.5 more O per nm², on the oxide's (010) face: Cl in place of O (built at O124), 2.1 Å into the monoclinic ZrO₂(010) from the electrode's outer plane at interface 1: Cl301, added, with bonds to two Zr and one Ti", "r²SCAN": 199.27, "LAK": 199.36, "PBEsol": 199.24}, {"member": "TiN(001), on the oxide's (010) face: Cl in place of O (built at O124), 2.3 Å into the monoclinic ZrO₂(010) from the electrode's outer plane at interface 1: Cl289, added, with bonds to two Zr and one Ti", "note": "With the defect, 12 bonds beyond the defect's own atoms have formed or broken, so the changes include a rearrangement of the stack.", "r²SCAN": 199.89, "LAK": 199.97, "PBEsol": 199.78}], "agreement": {"margin": 0.1, "all methods": {"on_each_member's_sign": {"agree": 2, "disagree": 0}, "on_each_pair's_order": {"agree": 1, "disagree": 0}}, "LAK against r²SCAN": {"on_each_member's_sign": {"agree": 2, "disagree": 0}, "on_each_pair's_order": {"agree": 1, "disagree": 0}, "mean_difference": 0.085, "mean_absolute_difference_as_percent_of_the_mean_size": 0.0, "mean_absolute_difference_in_changes_between_members_as_percent_of_their_mean_size": 1.6}, "PBEsol against r²SCAN": {"on_each_member's_sign": {"agree": 2, "disagree": 0}, "on_each_pair's_order": {"agree": 1, "disagree": 0}, "mean_difference": -0.07, "mean_absolute_difference_as_percent_of_the_mean_size": 0.0, "mean_absolute_difference_in_changes_between_members_as_percent_of_their_mean_size": 12.9}}}, {"quantity": "the change that the defect makes in an atom's O 1s binding energy, in eV", "methods_and_checks": ["XPS binding energies by ΔSCF in VASP 6.6.1, with plane waves to 420 eV and PAW potentials, in the meta-GGA r²SCAN, the meta-GGA LAK and the GGA PBEsol, each self-consistent. A binding energy is the total energy with one core electron taken from one atom, less the ground state's, with the atoms held. The valence electrons relax about the hole. The hole is spherical and has no spin, and the other core electrons are frozen, so there are no multiplets, spin–orbit splittings, satellites or widths. The structures were relaxed beforehand in our DFT code's r²SCAN. The runs have the one k-point (¼, ¼, 0), 0.2 eV of Gaussian smearing and no spin. The electron goes to the Fermi level, so the cell stays neutral. The hole's periodic images are removed by this study's own model of a Gaussian charge between grounded plates, with the oxide's calculated optical permittivity. The metal's electrons screen the hole, partly on its own atom, whose gain is counted in the bands within about 1 eV of the Fermi level. Holes are made only in the metal and within about 5.5 Å of it, since in so small a cell a further one and its images can pull the oxide's conduction band down to the Fermi level. The defect has the lowest form that a search found near its site, from starts that were built by rule or proposed by learned potentials. It's named as it was built, and its bonds show what it became. Only a few of the added and near atoms have a hole. Most near ones were picked for a bond to an added atom or for the largest change of their potential in our DFT code, so they aren't typical. The Fermi level sets its charge. Its own images are removed by that model too, with the static permittivity and a charge that is fitted to the far atoms' levels. Each binding energy is calculated as a difference from the same line in a gas, and put on an absolute scale by the measured O 1s at 539.9 eV in H₂O (as given in Huang, J. Chem. Theory Comput., 20, 7990, 2024). A shift uses no measured value. Against measurements, this study's HSE06 values (r²SCAN's at metals) were off on average by 0.32 eV (28.4%) in 55 shifts of atoms at interfaces or defects (with the right sign in 50 of the 51 of 0.3 eV or more), 0.33 eV (12.1%) in 16 shifts between layers (with the right sign in 16 of the 16 of 0.3 eV or more) and 0.42 eV (42% of a typical shift of 1 eV) in 38 lines counted from another element's or from a metal's Fermi level. Our marks are 25% with nine right signs in ten for each of the first two groups, and 0.5 eV for the third. By those, the first misses. Without GeO₂'s values, whose miss led us to change Ge's PAW file, the first group was 0.29 eV (26.6%) off, and the first misses. 49 more measured values have no calculated one. A measured peak's assignment to a bonding is itself often inferred, and some were measured on another shell, as Ga's and Ge's 3d. Of the shifts in the first two groups, O's 12 were 0.50 eV (32.1%) off. As a test of the frozen core, HSE06's shifts between gas molecules were set against all-electron ΔSCF in PySCF: O 1s was, on average over 15 shifts, 0.02 eV (1%) off. Each value is one atom's, in one small model, and atoms of one bonding differ by a few tenths of an eV in a glass. The core is frozen but for the hole."], "members": [{"member": "TiN(001) with 5.5 more O per nm², on the oxide's (010) face: Cl in place of O (built at O124), 2.1 Å into the monoclinic ZrO₂(010) from the electrode's outer plane at interface 1: O142, 2.8 Å from the defect's centre, with bonds to four Zr", "r²SCAN": -0.29, "LAK": -0.29, "PBEsol": -0.28}, {"member": "TiN(001), on the oxide's (010) face: Cl in place of O (built at O124), 2.3 Å into the monoclinic ZrO₂(010) from the electrode's outer plane at interface 1: O128, 3.3 Å from the defect's centre, with bonds to two Zr and one Ti", "note": "With the defect, 12 bonds beyond the defect's own atoms have formed or broken, so the changes include a rearrangement of the stack.", "r²SCAN": 0.65, "LAK": 0.65, "PBEsol": 0.61}], "agreement": {"margin": 0.1, "all methods": {"on_each_member's_sign": {"agree": 2, "disagree": 0}, "on_each_pair's_order": {"agree": 1, "disagree": 0}}, "LAK against r²SCAN": {"on_each_member's_sign": {"agree": 2, "disagree": 0}, "on_each_pair's_order": {"agree": 1, "disagree": 0}, "mean_difference": 0.0, "mean_absolute_difference_as_percent_of_the_mean_size": 0.0, "mean_absolute_difference_in_changes_between_members_as_percent_of_their_mean_size": 0.0}, "PBEsol against r²SCAN": {"on_each_member's_sign": {"agree": 2, "disagree": 0}, "on_each_pair's_order": {"agree": 1, "disagree": 0}, "mean_difference": -0.015, "mean_absolute_difference_as_percent_of_the_mean_size": 5.3, "mean_absolute_difference_in_changes_between_members_as_percent_of_their_mean_size": 5.3}}}, {"quantity": "the change that the defect makes in an atom's Ti 2p binding energy, in eV", "methods_and_checks": ["XPS binding energies by ΔSCF in VASP 6.6.1, with plane waves to 420 eV and PAW potentials, in the meta-GGA r²SCAN, the meta-GGA LAK and the GGA PBEsol, each self-consistent. A binding energy is the total energy with one core electron taken from one atom, less the ground state's, with the atoms held. The valence electrons relax about the hole. The hole is spherical and has no spin, and the other core electrons are frozen, so there are no multiplets, spin–orbit splittings, satellites or widths. The structures were relaxed beforehand in our DFT code's r²SCAN. The runs have the one k-point (¼, ¼, 0), 0.2 eV of Gaussian smearing and no spin. The electron goes to the Fermi level, so the cell stays neutral. The hole's periodic images are removed by this study's own model of a Gaussian charge between grounded plates, with the oxide's calculated optical permittivity. The metal's electrons screen the hole, partly on its own atom, whose gain is counted in the bands within about 1 eV of the Fermi level. Holes are made only in the metal and within about 5.5 Å of it, since in so small a cell a further one and its images can pull the oxide's conduction band down to the Fermi level. The defect has the lowest form that a search found near its site, from starts that were built by rule or proposed by learned potentials. It's named as it was built, and its bonds show what it became. Only a few of the added and near atoms have a hole. Most near ones were picked for a bond to an added atom or for the largest change of their potential in our DFT code, so they aren't typical. The Fermi level sets its charge. Its own images are removed by that model too, with the static permittivity and a charge that is fitted to the far atoms' levels. Each binding energy is calculated as a difference from the same line in a gas, and put on an absolute scale by the measured Ti 2p₃/₂ at 465.4 eV in TiCl₄ (as given in Kahk, Faraday Discuss., 236, 364, 2022). A shift uses no measured value. Against measurements, this study's HSE06 values (r²SCAN's at metals) were off on average by 0.32 eV (28.4%) in 55 shifts of atoms at interfaces or defects (with the right sign in 50 of the 51 of 0.3 eV or more), 0.33 eV (12.1%) in 16 shifts between layers (with the right sign in 16 of the 16 of 0.3 eV or more) and 0.42 eV (42% of a typical shift of 1 eV) in 38 lines counted from another element's or from a metal's Fermi level. Our marks are 25% with nine right signs in ten for each of the first two groups, and 0.5 eV for the third. By those, the first misses. Without GeO₂'s values, whose miss led us to change Ge's PAW file, the first group was 0.29 eV (26.6%) off, and the first misses. 49 more measured values have no calculated one. A measured peak's assignment to a bonding is itself often inferred, and some were measured on another shell, as Ga's and Ge's 3d. As a test of the frozen core, HSE06's shifts between gas molecules were set against all-electron ΔSCF in PySCF: Ti 2p was, in one shift, 0.29 eV (7%) too large. Each value is one atom's, in one small model, and atoms of one bonding differ by a few tenths of an eV in a glass. The core is frozen but for the hole."], "members": [{"member": "TiN(001) with 5.5 more O per nm², on the oxide's (010) face: Cl in place of O (built at O124), 2.1 Å into the monoclinic ZrO₂(010) from the electrode's outer plane at interface 1: Ti114, bonded to the added Cl, with bonds to five N, one Cl and one O", "r²SCAN": -0.65, "LAK": -0.68, "PBEsol": -0.57}, {"member": "TiN(001), on the oxide's (010) face: Cl in place of O (built at O124), 2.3 Å into the monoclinic ZrO₂(010) from the electrode's outer plane at interface 1: Ti105, bonded to the added Cl, with bonds to five N and one Cl", "note": "With the defect, 12 bonds beyond the defect's own atoms have formed or broken, so the changes include a rearrangement of the stack.", "r²SCAN": -0.2, "LAK": -0.2, "PBEsol": -0.18}], "agreement": {"margin": 0.1, "all methods": {"on_each_member's_sign": {"agree": 2, "disagree": 0}, "on_each_pair's_order": {"agree": 1, "disagree": 0}}, "LAK against r²SCAN": {"on_each_member's_sign": {"agree": 2, "disagree": 0}, "on_each_pair's_order": {"agree": 1, "disagree": 0}, "mean_difference": -0.015, "mean_absolute_difference_as_percent_of_the_mean_size": 3.5, "mean_absolute_difference_in_changes_between_members_as_percent_of_their_mean_size": 6.7}, "PBEsol against r²SCAN": {"on_each_member's_sign": {"agree": 2, "disagree": 0}, "on_each_pair's_order": {"agree": 1, "disagree": 0}, "mean_difference": 0.05, "mean_absolute_difference_as_percent_of_the_mean_size": 11.8, "mean_absolute_difference_in_changes_between_members_as_percent_of_their_mean_size": 13.3}}}, {"quantity": "the change that the defect makes in an atom's Zr 3d binding energy, in eV", "methods_and_checks": ["XPS binding energies by ΔSCF in VASP 6.6.1, with plane waves to 420 eV and PAW potentials, in the meta-GGA r²SCAN, the meta-GGA LAK and the GGA PBEsol, each self-consistent. A binding energy is the total energy with one core electron taken from one atom, less the ground state's, with the atoms held. The valence electrons relax about the hole. The hole is spherical and has no spin, and the other core electrons are frozen, so there are no multiplets, spin–orbit splittings, satellites or widths. The structures were relaxed beforehand in our DFT code's r²SCAN. The runs have the one k-point (¼, ¼, 0), 0.2 eV of Gaussian smearing and no spin. The electron goes to the Fermi level, so the cell stays neutral. The hole's periodic images are removed by this study's own model of a Gaussian charge between grounded plates, with the oxide's calculated optical permittivity. The metal's electrons screen the hole, partly on its own atom, whose gain is counted in the bands within about 1 eV of the Fermi level. Holes are made only in the metal and within about 5.5 Å of it, since in so small a cell a further one and its images can pull the oxide's conduction band down to the Fermi level. The defect has the lowest form that a search found near its site, from starts that were built by rule or proposed by learned potentials. It's named as it was built, and its bonds show what it became. Only a few of the added and near atoms have a hole. Most near ones were picked for a bond to an added atom or for the largest change of their potential in our DFT code, so they aren't typical. The Fermi level sets its charge. Its own images are removed by that model too, with the static permittivity and a charge that is fitted to the far atoms' levels. Each binding energy is calculated as a difference from the same line in a gas. A shift uses no measured value. Against measurements, this study's HSE06 values (r²SCAN's at metals) were off on average by 0.32 eV (28.4%) in 55 shifts of atoms at interfaces or defects (with the right sign in 50 of the 51 of 0.3 eV or more), 0.33 eV (12.1%) in 16 shifts between layers (with the right sign in 16 of the 16 of 0.3 eV or more) and 0.42 eV (42% of a typical shift of 1 eV) in 38 lines counted from another element's or from a metal's Fermi level. Our marks are 25% with nine right signs in ten for each of the first two groups, and 0.5 eV for the third. By those, the first misses. Without GeO₂'s values, whose miss led us to change Ge's PAW file, the first group was 0.29 eV (26.6%) off, and the first misses. 49 more measured values have no calculated one. A measured peak's assignment to a bonding is itself often inferred, and some were measured on another shell, as Ga's and Ge's 3d. As a test of the frozen core, HSE06's shifts between gas molecules were set against all-electron ΔSCF in PySCF: Zr 3d was, in one shift, 0.09 eV (4%) too large. Each value is one atom's, in one small model, and atoms of one bonding differ by a few tenths of an eV in a glass. The core is frozen but for the hole."], "members": [{"member": "TiN(001) with 5.5 more O per nm², on the oxide's (010) face: Cl in place of O (built at O124), 2.1 Å into the monoclinic ZrO₂(010) from the electrode's outer plane at interface 1: Zr136, bonded to the added Cl, with bonds to six O and one Cl", "note": "In r²SCAN, LAK and PBEsol the hole on Zr136 with the defect takes much of an electron from the metal, so its line is a well-screened state's, up to about 1 eV under the poorly screened one. In r²SCAN, LAK and PBEsol the hole on Zr136 in the clean stack takes much of an electron from the metal, so its line is a well-screened state's, up to about 1 eV under the poorly screened one.", "r²SCAN": -0.07, "LAK": -0.07, "PBEsol": -0.08}, {"member": "TiN(001), on the oxide's (010) face: Cl in place of O (built at O124), 2.3 Å into the monoclinic ZrO₂(010) from the electrode's outer plane at interface 1: Zr136, bonded to the added Cl, with bonds to four O, one Cl and one N", "note": "With the defect, 12 bonds beyond the defect's own atoms have formed or broken, so the changes include a rearrangement of the stack. In r²SCAN, LAK and PBEsol the hole on Zr136 with the defect takes much of an electron from the metal, so its line is a well-screened state's, up to about 1 eV under the poorly screened one. In r²SCAN, LAK and PBEsol the hole on Zr136 in the clean stack takes much of an electron from the metal, so its line is a well-screened state's, up to about 1 eV under the poorly screened one.", "r²SCAN": 0.38, "LAK": 0.33, "PBEsol": 0.38}], "agreement": {"margin": 0.1, "all methods": {"on_each_member's_sign": {"agree": 1, "disagree": 0, "too_close_to_tell": 1}, "on_each_pair's_order": {"agree": 1, "disagree": 0}}, "LAK against r²SCAN": {"on_each_member's_sign": {"agree": 1, "disagree": 0, "too_close_to_tell": 1}, "on_each_pair's_order": {"agree": 1, "disagree": 0}, "mean_difference": -0.025, "mean_absolute_difference_as_percent_of_the_mean_size": 11.1, "mean_absolute_difference_in_changes_between_members_as_percent_of_their_mean_size": 11.1}, "PBEsol against r²SCAN": {"on_each_member's_sign": {"agree": 1, "disagree": 0, "too_close_to_tell": 1}, "on_each_pair's_order": {"agree": 1, "disagree": 0}, "mean_difference": -0.005, "mean_absolute_difference_as_percent_of_the_mean_size": 2.2, "mean_absolute_difference_in_changes_between_members_as_percent_of_their_mean_size": 2.2}}}]}